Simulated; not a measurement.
{"formula": "Fe6SnSi", "space_group": "P4/mmm", "property": "surface energy and work function", "of": {"face": "(1 0 1)", "terminations": ["Fe, with 2 Fe at 0.77 Å beneath it as cut", "Fe, with SnSi at 0.77 Å beneath it as cut"]}, "method": {"name": "r²SCAN on a slab", "program": "dft", "known_error": "In our r²SCAN tests on four faces of Fe and Ni, work functions were 0.25 to 1.0 eV too low, and Fe's mean surface energy matched measurement; other magnets' are untested."}, "notes": ["The slab was started in the crystal's magnetic order, and no other was tried at the face.", "The surface stress is rough: in our test on one face of a metal, it went from 0.8 to 1.9 N/m with the mesh and the thickness.", "The moments are sizes, for each element's outermost atoms, however deep those lie. Each is within a sphere whose radius is about 0.4 of its atom's shortest bond, so a change in that bond at the face changes the value by that alone.", "The cut parts a slightly buckled plane of atoms, and a face that ends in the whole plane can have very different values.", "The slab's two sides differ, so its energy and stress are their means, and any pair of numbers is in the order of the terminations.", "The slab is bare and stoichiometric. A learned potential (PET-OMat) chose its cut and starting positions, from which r²SCAN relaxed it, with its middle held. A reconstruction may have been missed, and no other thickness was tried.", "The values leave out spin–orbit coupling.", "The remaining notes are on the crystal's structure and ground state.", "r²SCAN puts the magnetic metals Cr, Fe and Co too low in energy beside many of their compounds, so one that has been made can seem unstable, most of all where that element is among its competing phases. r²SCAN puts grey tin, the reference for Sn, about 0.1 eV per atom too far below white tin, the metal (against the real difference in Mehl et al., arXiv:2010.07168). So a metal's formation energy can be about 0.1 eV too high for each Sn atom, as our fit to measured intermetallics also finds, with a wide scatter. That changes its energy above the hull only where elemental Sn is a competing phase.", "r²SCAN can give a metal moments that are too large, or that the real one lacks, and can choose the wrong order."], "values": {"mean_surface_energy_J_per_m2": 1.86, "work_function_eV": [3.87, 4.27], "mean_tensile_surface_stress_averaged_over_directions_N_per_m": 1.2, "outer_atoms_move_out_from_slab_middle_A": [{"Fe": -0.08}, {"Fe": -0.27}], "moment_within_spheres_of_topmost_atoms_μB": [{"Fe": 3.08}, {"Fe": 2.72}], "their_moment_within_spheres_in_the_crystal_μB": [{"Fe": 2.6}, {"Fe": 2.6}]}, "structure": {"cell": {"a": 3.873, "c": 6.744}, "sites": [["Fe", "1a", 0, 0, 0], ["Fe", "1d", 0.5, 0.5, 0.5], ["Fe", "4i", 0, 0.5, 0.229], ["Sn", "1b", 0, 0, 0.5], ["Si", "1c", 0.5, 0.5, 0]], "relaxed_in": "r²SCAN", "starting_structure": "a calculated one from the Open Quantum Materials Database", "slab": {"atoms": 32, "thickness_A": 13.4, "surface_cell": {"a": 3.87, "b": 7.78, "gamma": 90.0}}}, "ground_state": {"method": "r²SCAN", "program": "dft", "energy_above_hull_meV_per_atom": 95, "magnetic_order": "ferromagnetic"}, "notes_on_the_results": {"notes": ["The cut breaks 33.2 Fe–Fe (2.48 to 2.74 Å), 19.9 Fe–Sn (2.66 to 2.74 Å) and 13.3 Fe–Si (2.48 to 2.74 Å) bonds per nm², for the two new faces together.", "Another cut of this face gives 1.85 J/m², as the mean of its two sides."]}, "run_times": {"this_property": ["The learned potential PET-OMat, first guess at the structure, which DFT may not use (8 atoms): 10 s on 4 vCPUs (AMD EPYC).", "The learned potential PET-OMat, screening and relaxations of candidate slabs, 4 runs (at most 96 atoms): from 26 s (1 face) to 3.2 min (13 faces) on 16 vCPUs (AMD EPYC), summing to 5.9 min.", "r²SCAN relaxation in a fixed cell, 4 runs (spin-polarised, cell with vacuum): from 34 s (16 atoms, 100 k-points, 5 steps) to 5.8 min (64 atoms, 25 k-points, 6 steps) on 16 vCPUs (AMD EPYC), summing to 10 min.", "r²SCAN single point, 8 runs (spin-polarised): from 22 s (8 atoms, 1,960 k-points) to 5.6 min (64 atoms, 49 k-points, cell with vacuum) on 16 vCPUs (AMD EPYC), summing to 12 min.", "Together these used 7.6 vCPU-hours.", "These runs were for 4 cuts of its faces together."]}}